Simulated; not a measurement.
{"formula": "ScHfWO6", "space_group": "P4_2nm", "property": "electronic permittivity and Born charges", "method": {"name": "HSE06 perturbation theory, with the ions held, on the structure from r²SCAN+U (U = 3 eV on W), in its magnetic order and averaged over that order's domains", "program": "dft", "known_error": "In our tests of HSE06 on 15 magnetic insulators, beside four in which it gave no value or didn't finish, the electronic permittivity was typically 6% from the measured one, and no crystal's mean error was much over 10%, except in two compounds of Eu, whose values were 20 and 51% too high, but no tested crystal had a moment on a 4d or 5d metal."}, "notes": ["The indices and the reflectance, at normal incidence, hold well below the gap and above the vibrations, and the polarisability is by Clausius and Mossotti's relation. A single permittivity is a mean over directions, and the single index and the reflectance follow from the mean electronic permittivity. The principal indices are listed lowest first, and the birefringence is their spread.", "Tensors have x along a and y in the plane of a and b, and a Born tensor is that of the atom at its site's listed position, with a row for each direction of the field. An element's sites are numbered in the structure's order.", "The structure's stability wasn't tested in HSE06.", "The values leave out spin–orbit coupling.", "The remaining notes are on the crystal's structure and ground state.", "The gap in r²SCAN+U may be too narrow, but a U on Mo or W can also open a gap in a crystal that is really a metal.", "The magnetic orders were compared without spin–orbit coupling, which is strong on W, and can change which is lowest.", "r²SCAN+U can choose the wrong magnetic order, or give one to a crystal that really has none.", "A U can give moments to a compound with one d electron that really has none, as it does the metal SrVO₃, and VO₂, whose ions really pair."], "values": {"electronic_permittivity": 4.64, "refractive_index": 2.16, "principal_refractive_indices": [2.129, 2.129, 2.206], "birefringence": 0.076, "reflectance_below_the_gap": 0.134, "electronic_polarisability_Å3_per_formula_unit": 14.1, "electronic_permittivity_tensor": [[4.53, 0, 0], [0, 4.53, 0], [0, 0, 4.87]], "born_charges_e": [{"site": "Sc", "mean": 4.33, "tensor": [[4.24, -0.46, 0], [-0.46, 4.24, 0], [0, 0, 4.51]]}, {"site": "Hf", "mean": 5.8, "tensor": [[5.64, -0.57, 0], [-0.57, 5.64, 0], [0, 0, 6.12]]}, {"site": "W", "mean": 6.55, "tensor": [[6.45, -1.43, 0], [-1.43, 6.45, 0], [0, 0, 6.75]]}, {"site": "O1", "mean": -2.69, "tensor": [[-2.37, -1.05, 0.28], [-1.05, -2.37, 0.28], [0.43, 0.43, -3.34]]}, {"site": "O2", "mean": -2.74, "tensor": [[-2.67, -1.31, -0.48], [-1.31, -2.67, -0.48], [-0.59, -0.59, -2.89]]}, {"site": "O3", "mean": -2.91, "tensor": [[-3.13, -1.88, 0.26], [-1.88, -3.13, 0.26], [0.23, 0.23, -2.46]]}]}, "structure": {"cell": {"a": 4.743, "c": 9.585}, "sites": [["Sc", "2a", 0, 0, 0], ["Hf", "2a", 0, 0, 0.3393], ["W", "2a", 0, 0, 0.67], ["O", "4c", 0.1912, 0.1912, 0.5079], ["O", "4c", 0.1934, 0.1934, 0.8303], ["O", "4c", 0.2123, 0.2123, 0.1732]], "relaxed_in": "r²SCAN+U (U = 3 eV on W)", "starting_structure": "a calculated one from the Alexandria database"}, "ground_state": {"method": "r²SCAN+U", "program": "dft", "energy_above_hull_meV_per_atom": 33, "magnetic_order": "antiferromagnetic"}, "run_times": {"this_property": ["HSE06 single point (36 atoms, 12 k-points, spin-polarised): 13 min on 16 vCPUs (Intel Xeon).", "HSE06 DFPT permittivity and Born charges with their ground state (36 atoms, 12 k-points, spin-polarised): 51 min on 32 vCPUs (Intel Xeon).", "Together these used 31 vCPU-hours."]}}